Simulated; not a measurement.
{"formula": "TlCaIn2Br5", "space_group": "Cmc2_1", "property": "relaxed structure and formation energy", "method": {"name": "r²SCAN+rVV10", "program": "our DFT code"}, "notes": ["A learned potential took the relaxation's first steps, and DFT finished it. No distortion of lower symmetry was looked for, except any that an order of spins or orbitals brings, so the crystal may be unstable against one.", "The values with spin–orbit coupling rest on a further run, with no atom moved. All the others leave it out. In our tests on six compounds, our DFT code and VASP differed by 0.01 eV per atom on average in the coupling's effect on the formation energy.", "The hull is built from a list of measured and predicted phases of these elements, in the same method. Most of those were relaxed by a learned potential and then loosely by DFT, which in a few left the potential's cell as it was.", "Without spin–orbit coupling, which lowers free atoms of Tl, Pb, Bi and Po, the cohesive energy is too high.", "A label such as In1 counts that element's sites, in the structure's order.", "The formation energy is relative to hcp Tl, fcc Ca, fcc In and solid Br₂.", "Our list of phases has no other structure of this formula, so none was compared.", "Without spin–orbit coupling, the gap in r²SCAN+rVV10 of a halide of Tl or Pb is typically about 10% too narrow.", "With spin–orbit coupling a gap in r²SCAN+rVV10 is usually too narrow, so it needn't be nearer the real one than the gap without."], "caution": "Some of these results are doubtful; see the notes after them.", "values": {"formation_energy_eV_per_atom": -1.242, "energy_above_hull_meV_per_atom": 79, "cohesive_energy_eV_per_atom": 3.16, "band_gap_eV": 2.18, "gap_is_direct": false, "least_direct_gap_eV": 2.28, "density_g_per_cm3": 4.55, "volume_Å3_per_atom": 35.42, "magnetic_order": "none", "formation_energy_with_spin_orbit_eV_per_atom": -1.218, "band_gap_with_spin_orbit_eV": 1.99, "least_direct_gap_with_spin_orbit_eV": 2.08, "dimensions_of_bonding": 3, "is_polar": true, "nearest_neighbours_Å": {"Ca–Br": 2.85, "In–Br": 3.05, "Tl–Br": 3.16}, "neighbours": {"Tl": "5 Br at 3.16 to 3.51 Å", "Ca": "6 Br at 2.85 to 2.91 Å [CaBr₆ octahedron]", "In1": "6 Br (2 at 3.18, 1 at 3.28 and 3 at 3.39 Å) [distorted InBr₆ trigonal prism]", "In2": "6 Br (3 at 3.05, 2 at 3.43 and 1 at 3.49 Å)", "Br1": "4 In (2 at 3.05 and 2 at 3.39 Å) and 1 Tl at 3.36 Å", "Br2": "1 Ca at 2.86 Å, 4 In (2 at 3.18 and 2 at 3.43 Å) and 1 Tl at 3.51 Å", "Br3": "2 Ca at 2.91 Å, 1 Tl at 3.18 Å and 1 In at 3.39 Å", "Br4": "2 Ca at 2.90 Å and 1 In at 3.05 Å", "Br5": "1 Ca at 2.85 Å, 2 Tl at 3.16 Å and 2 In at 3.28 and 3.49 Å"}, "shortest_distances_of_other_pairs_Å": {"Tl–In": 3.99}, "lowest_mixture_of_other_formulas": [{"formula": "TlCaBr3", "space_group": "Cmcm", "share_of_atoms": 0.556, "formation_energy_eV_per_atom": -1.785, "structure_is_from": "the Materials Project"}, {"formula": "InBr", "space_group": "Cmcm", "share_of_atoms": 0.444, "formation_energy_eV_per_atom": -0.741, "structure_is_from": "the Materials Project"}], "energy_above_that_mixture_meV_per_atom": 79}, "structure": {"cell": {"a": 4.148, "b": 19.91, "c": 15.441}, "sites": [["Tl", "4a", 0, 0.0758, 0], ["Ca", "4a", 0, 0.2314, 0.4214], ["In", "4a", 0, 0.3804, 0.1523], ["In", "4a", 0, 0.4585, 0.8389], ["Br", "4a", 0, -0.0097, 0.7002], ["Br", "4a", 0, 0.1006, 0.4983], ["Br", "4a", 0, 0.2318, 0.0452], ["Br", "4a", 0, 0.308, 0.8005], ["Br", "4a", 0, 0.3672, 0.3639]], "relaxed_in": "r²SCAN+rVV10", "before_relaxation": {"source": "a calculated one from the Alexandria database", "space_group": "Cmc2_1", "cell": {"a": 4.377, "b": 19.092, "c": 17.095}, "sites": [["Tl", "4a", 0, 0.0593, 0], ["Ca", "4a", 0, 0.2475, 0.4043], ["In", "4a", 0, 0.3549, 0.1832], ["In", "4a", 0, 0.4361, 0.7852], ["Br", "4a", 0, 0.0301, 0.6717], ["Br", "4a", 0, 0.0964, 0.416], ["Br", "4a", 0, 0.2338, 0.0163], ["Br", "4a", 0, 0.2636, 0.7875], ["Br", "4a", 0, 0.3992, 0.3713]]}}, "notes_on_the_results": {"notes": ["The crystal's relaxation moved far from the starting structure.", "Through its 5 Br, Tl shares edges with 2 Ca and 4 In, and corners with 2 Tl (Tl–Br–Tl 82°), 1 Ca and 5 In. Through its 6 Br, Ca shares edges with 2 Tl, 2 Ca and 4 In, and corners with 1 Tl and 2 In. Through its 6 Br, In1 shares a face with 1 In, edges with 2 Tl, 2 Ca and 3 In, and corners with 3 Tl, 1 Ca and 4 In (In–Br–In 137 to 167°). Through its 6 Br, In2 shares a face with 1 In, edges with 2 Tl, 2 Ca and 3 In, and corners with 2 Tl, 1 Ca and 4 In (In–Br–In 137 to 167°).", "No moments survive from a start with parallel spins.", "The band gap is indirect, from a point near k = (0, 1, 0.33) to the zone-boundary point k = (0.5, 0.5, 0). The least direct gap lies at the zone-boundary point k = (0.5, 0.5, 0). Here k is in the reciprocal axes of the conventional cell."], "on_the_method": {"known_error": "On compounds with a large volume per atom in our tests, it missed measured formation enthalpies by 0.06 eV per atom and volumes by 1.7% on average. Its competing phases and elements may have used any of our builds. Put on one zero, their energies agreed within 0.13 meV per atom in nine of ten, but about one magnetic run in fifty ended in another state."}}, "run_times": {"relaxation_and_ground_state": ["The learned potential PET-MAD, first guess at the structure, which DFT may not use (18 atoms): 8 s on 4 vCPUs (AMD EPYC).", "Our DFT code, r²SCAN+rVV10 single point (18 atoms, 20 k-points, spin-polarised): 16 s on 16 vCPUs (Intel Xeon).", "Our DFT code, r²SCAN+rVV10 single point (18 atoms, 10 k-points): 22 s on 4 vCPUs (Intel Xeon).", "Our DFT code, r²SCAN+rVV10 relaxation, 3 runs (18 atoms): from 10 s (20 k-points, 2 steps) to 61 s (20 k-points, 23 steps) on 16 vCPUs (Intel Xeon), summing to 98 s.", "Our DFT code, r²SCAN+rVV10 single point with band energies, 2 runs (18 atoms, 20 k-points): 15 s (bands at 31 k-points) and 26 s (bands at 55 k-points) on 16 vCPUs (Intel Xeon).", "Our DFT code, r²SCAN+rVV10+SOC single point with band energies, 2 runs (18 atoms, 10 k-points): 21 s (bands at 13 k-points) and 30 s (with a search for the band edges over many further k-points) on 16 vCPUs (Intel Xeon).", "Together these used 57 vCPU-minutes."]}}